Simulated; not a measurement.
{"material": "amorphous Ge₁₆Te₈₄", "family": "selector and phase-change alloys", "design": {"base": "Te", "second": "Ge", "second_percent": 16, "third": null, "third_percent": 0, "fourth": null, "fourth_percent": 0}, "nominal_atomic_percent": {"Ge": 16.0, "Te": 84.0}, "method": "One cell of this glass, which learned potentials quenched from the melt and DFT then relaxed. One cell's values scatter about the glass's. The melts were cooled under a load, which was chosen to bring six trial glasses near their measured densities. So fast a quench leaves more disorder than a real glass has, and the composition may really crystallise or unmix. VASP then calculated the cells in r²SCAN+rVV10 at one k-point, without spin. A cell counts as relaxed if no force is over 0.15 eV/Å. A learned potential proposes how the ions follow a strain or a field, and directions in which it slides are pinned. That can leave one cell's modulus a fifth too high. The moduli are Voigt's averages, an upper bound. Neighbours are counted within 0.4 Å of the sum of their covalent radii but not across four-membered rings, and their means are over the atoms. The mean bond length averages each kind of bond's median. The formation energy is from the elements' crystals and molecules, whose runs had their own cutoff and k-meshes, with no correction. The electrons' responses are plain r²SCAN's. The spectrum is of independent electrons on a finer mesh, with the empty bands raised by HSE06's shift. Tauc's line is fitted where α is 100,000 to 400,000 per cm. The index is at 1550 nm, from that spectrum alone. The index leaves out the defects' absorption, below the Tauc gap or under 0.25 eV in r²SCAN. A nearly gapless cell's index can be a fifth from the others'.", "check_against_measurements": {"summary": "Against measurements on chalcogenide films and glasses, this method's mean error, and its root-mean-square error in a change, were: density 3% low and 4% (32 cases, and 1 with no value); Young's modulus 14% low and 20% (32 cases); index 7% high and 11% (18 cases); dielectric constant κ 4% high and 24% (8 cases, and 2 with no value); Tauc gap 22% low and 29% (27 cases). Over amorphous materials of all sorts, they were 1% high and 2% for 50 bond lengths, and 1% high and 13% for 53 coordination numbers. Between like materials the Tauc gap did no better than predicting no change. There were too few cases to judge dielectric constant κ. No formation energy or thermal conductivity was compared.", "properties": {"density": {"bar": "met", "least_change_taken_as_resolved": "10%"}, "Young's modulus": {"bar": "missed, with an error in a change of 20%, against a bar of 13% and 44% for predicting no change", "least_change_taken_as_resolved": "22%"}, "refractive index": {"bar": "missed, with an error in a change of 11%, against a bar of 3.5% and 22% for predicting no change", "least_change_taken_as_resolved": "13%"}, "mean bond length": {"bar": "missed, with an error in a change of 2.7% among films, against a bar of 2% and 22% for predicting no change", "least_change_taken_as_resolved": "4%"}, "mean coordination number": {"bar": "missed, with an error in a change of 13% (15% among films), against a bar of 10% and 69% for predicting no change", "least_change_taken_as_resolved": "17%"}}, "failed": {"Tauc gap, between like materials": "an error in a change of 29%, against a bar of 9% and 24% for predicting no change"}}, "atoms_in_the_cell": {"Ge": 16, "Te": 84}, "density_g_per_cm3": 5.597, "youngs_modulus_gpa": 21.707, "mean_coordination": 2.46, "mean_bond_length_angstrom": 2.762, "formation_energy_ev_per_atom": 0.089, "refractive_index": 4.674, "bulk_modulus_gpa": 17.737, "shear_modulus_gpa": 8.375, "hse06_gap_between_levels_at_gamma_ev": 0.285, "failures": ["It gave no response to a field. Its gap in r²SCAN is under 0.25 eV, which is too narrow for a finite field."], "structure_from_the_learned_potential": {"cubic_cell_side_angstrom": 15.156, "positions_angstrom": {"Ge": [[9.623, 10.164, 7.198], [5.32, 11.759, 7.9], [2.625, 8.786, 8.345], [11.603, 6.972, 8.59], [14.385, 8.892, 7.018], [7.79, 11.22, 10.764], [1.465, 10.138, 4.611], [13.229, 14.224, 3.964], [13.563, 11.154, 1.529], [7.234, 10.057, 12.907], [10.539, 10.943, 14.613], [5.719, 2.533, 5.153], [10.615, 14.383, 1.242], [7.412, 1.551, 1.254], [13.695, 5.641, 5.399], [4.795, 1.414, 13.339]], "Te": [[12.342, 13.176, 8.044], [10.009, 12.454, 11.239], [8.467, 7.798, 12.977], [8.314, 9.485, 4.957], [0.594, 2.114, 4.124], [3.776, 11.856, 1.277], [13.15, 8.073, 4.659], [3.539, 14.282, 5.42], [13.712, 3.031, 11.983], [11.985, 9.6, 8.351], [2.205, 1.433, 13.185], [14.95, 10.17, 13.723], [1.844, 7.905, 5.987], [5.957, 6.008, 9.898], [5.375, 3.046, 11.391], [1.964, 5.759, 0.82], [11.265, 2.07, 9.227], [8.862, 3.235, 2.614], [8.039, 4.07, 12.802], [9.872, 0.605, 5.742], [14.049, 6.474, 11.618], [7.196, 4.569, 4.418], [9.52, 7.038, 4.066], [4.082, 3.496, 6.928], [4.224, 1.357, 3.321], [1.644, 8.096, 11.766], [12.644, 0.474, 11.512], [0.327, 9.03, 2.475], [1.681, 1.028, 6.646], [12.244, 0.875, 2.389], [0.556, 13.815, 3.34], [0.028, 15.095, 10.033], [9.162, 0.633, 14.716], [10.09, 3.205, 6.83], [2.748, 2.746, 10.304], [2.965, 0.074, 9.295], [8.294, 9.148, 9.225], [3.928, 12.568, 13.527], [4.524, 7.872, 3.646], [8.917, 0.623, 9.983], [4.785, 9.242, 13.015], [13.159, 7.875, 13.984], [11.246, 6.28, 11.061], [11.647, 3.955, 0.132], [14.817, 2.375, 8.696], [3.889, 11.006, 4.239], [8.005, 11.476, 14.986], [11.581, 9.309, 1.2], [2.132, 0.63, 0.714], [6.777, 1.793, 8.739], [9.546, 6.361, 7.236], [10.934, 9.981, 12.199], [9.578, 12.783, 7.213], [12.06, 13.076, 14.66], [6.453, 9.195, 2.003], [4.303, 5.431, 2.312], [8.599, 4.879, 10.202], [2.603, 6.473, 9.662], [13.863, 5.765, 8.007], [2.839, 12.506, 7.56], [12.9, 0.141, 6.352], [11.89, 4.128, 4.312], [6.081, 13.023, 10.043], [9.499, 12.734, 2.9], [0.926, 4.816, 4.672], [6.337, 14.782, 2.666], [5.906, 6.592, 13.256], [0.286, 13.737, 0.468], [0.919, 12.957, 12.58], [12.597, 5.68, 1.999], [12.071, 11.845, 3.954], [2.541, 9.424, 0.651], [8.248, 7.215, 1.549], [0.798, 10.096, 9.644], [7.021, 0.483, 6.192], [2.761, 5.628, 13.332], [6.857, 12.115, 5.816], [14.12, 2.878, 14.652], [5.209, 9.231, 8.46], [13.657, 11.728, 11.743], [5.607, 3.007, 0.09], [6.073, 14.29, 13.641], [5.555, 5.89, 7.105], [14.79, 11.441, 5.963]]}}, "structure_relaxed_by_dft": {"cubic_cell_side_angstrom": 15.219, "positions_angstrom": {"Ge": [[9.701, 10.349, 7.24], [5.403, 11.891, 7.872], [2.764, 8.863, 8.313], [11.606, 6.959, 8.537], [14.424, 8.82, 6.926], [7.887, 11.292, 10.846], [1.496, 10.087, 4.663], [13.28, 14.29, 4.068], [13.699, 11.33, 1.481], [7.267, 10.08, 12.951], [10.676, 11.016, 14.652], [5.612, 2.553, 5.169], [10.692, 14.418, 1.254], [7.523, 1.602, 1.206], [13.667, 5.651, 5.269], [4.819, 1.31, 13.313]], "Te": [[12.369, 13.262, 8.06], [10.129, 12.485, 11.389], [8.639, 7.873, 13.058], [8.333, 9.62, 5.049], [0.506, 2.061, 4.108], [3.738, 11.833, 1.32], [13.081, 8.115, 4.575], [3.578, 14.4, 5.386], [13.997, 2.783, 12.294], [12.064, 9.62, 8.27], [2.209, 1.522, 13.212], [15.084, 10.383, 13.773], [1.905, 7.838, 6.027], [6.167, 6.175, 10.199], [5.358, 3.063, 11.383], [1.906, 5.832, 0.71], [11.224, 2.066, 9.442], [8.853, 3.415, 2.561], [8.012, 3.976, 12.927], [9.905, 0.745, 5.709], [14.242, 6.697, 11.602], [6.952, 4.608, 4.274], [9.681, 7.24, 4.115], [4.062, 3.421, 7.117], [4.219, 1.35, 3.203], [1.653, 8.068, 11.81], [12.612, 0.502, 11.47], [0.337, 9.07, 2.486], [1.691, 1.064, 6.614], [12.173, 0.884, 2.565], [0.596, 13.961, 3.559], [0.078, 15.06, 9.993], [9.236, 0.556, 14.755], [9.989, 3.343, 6.84], [2.697, 2.746, 10.315], [2.927, 0.027, 9.312], [8.458, 9.261, 9.3], [3.926, 12.531, 13.628], [4.613, 7.916, 3.612], [8.905, 0.53, 10.041], [4.855, 9.125, 13.195], [13.238, 7.979, 14.012], [11.343, 6.248, 11.023], [11.308, 3.715, 0.16], [14.808, 2.326, 8.79], [3.93, 10.992, 4.296], [8.114, 11.508, 15.009], [11.774, 9.404, 1.176], [1.938, 0.932, 0.699], [6.843, 1.873, 8.79], [9.427, 6.331, 7.355], [11.112, 9.951, 12.291], [9.599, 12.974, 7.335], [12.207, 13.177, 14.739], [6.474, 9.314, 1.961], [4.264, 5.484, 2.234], [8.738, 4.758, 10.305], [3.013, 6.611, 9.717], [13.849, 5.737, 7.882], [2.904, 12.601, 7.549], [12.945, 0.21, 6.436], [11.727, 4.183, 4.328], [6.187, 13.095, 10.065], [9.628, 12.709, 2.89], [0.76, 4.838, 4.357], [6.415, 14.946, 2.68], [6.13, 6.525, 13.392], [0.503, 13.751, 0.655], [0.894, 13.109, 12.768], [12.311, 5.62, 1.838], [12.167, 11.864, 4.031], [2.581, 9.378, 0.704], [8.324, 7.318, 1.648], [0.901, 10.091, 9.608], [7.066, 0.554, 6.186], [2.718, 5.64, 13.305], [6.92, 12.273, 5.77], [13.644, 2.237, 14.984], [5.322, 9.342, 8.391], [13.712, 11.828, 11.782], [5.655, 2.942, 15.217], [6.112, 14.228, 13.629], [5.39, 5.925, 7.428], [14.835, 11.401, 5.965]]}}, "run_times": ["melt and quench on a learned NEP in LAMMPS, and an anneal on PET-MAD-S 1.6, 6 runs (100 atoms): 954 to 1,397 s each on 4 vCPUs (AMD EPYC).", "r²SCAN+rVV10 relaxation in VASP, 6 runs (100 atoms): 1,160 to 2,448 s each on 16 vCPUs (AMD EPYC, Intel Xeon).", "a step, with no result, 4 runs: 93 to 206 s each on 16 vCPUs (AMD EPYC, Intel Xeon).", "r²SCAN+rVV10 elastic constants in VASP, 6 runs (100 atoms): 974 to 2,295 s each on 16 vCPUs (AMD EPYC, Intel Xeon).", "HSE06 levels in VASP, 4 runs (100 atoms): 259 to 771 s each on 16 vCPUs (AMD EPYC).", "r²SCAN optical spectrum in VASP, 4 runs (100 atoms): 597 to 885 s each on 16 vCPUs (AMD EPYC, Intel Xeon)."]}